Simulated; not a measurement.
{"formula": "Cs4La6OsBr13", "space_group": "P-1", "property": "electric field gradients and quadrupole couplings", "method": {"name": "r²SCAN+rVV10", "program": "dft", "known_error": "In our tests on 74 crystals, none a known magnet or with a U, 83 quadrupole couplings lay typically 10% from the measured ones, but small ones can be far off, and in four salts with nearly degenerate d orbitals Fe's Mössbauer splittings were mostly 1.6 to 3 times too large."}, "notes": ["The gradients are for atoms at rest. Vzz is the tensor's principal value of largest size. A coupling is the size of eQVzz/h, for the isotope's tabulated quadrupole moment Q (Stone, IAEA, INDC(NDS)-0833, 2021). A site's number counts its element's sites in the structure's order. The gradients are calculated with harder PAW data than usual, which can change the gradients at elements other than Os by about a tenth.", "Spin–orbit coupling is left out, which can move the gradients at and beside Os. In our tests it moved some heavy elements' by next to nothing, and Bi's in Bi₂Se₃ by over half.", "The gradients are those of the magnetic state, whose order, uneven filling of the orbitals or slight distortion can give a site a gradient or an asymmetry that the structure's symmetry forbids. Where it makes a site's atoms differ, the largest is given. An NQR line leaves out the hyperfine field of that order, which would split it.", "The remaining notes are on the crystal's structure and ground state.", "r²SCAN+rVV10 can choose the wrong magnetic order, or give one to a crystal that really has none."], "caution": "Some of these results are doubtful; see the notes after them.", "structure": {"cell": {"a": 9.374, "b": 9.579, "c": 12.011, "alpha": 68.58, "beta": 67.83, "gamma": 87.9}, "sites": [["Cs", "2i", 0.2855, 0.7177, 0.4977], ["Cs", "2i", 0.338, 0.326, 0.2737], ["La", "2i", 0.0302, 0.0179, 0.7502], ["La", "2i", 0.0236, 0.3209, 0.907], ["La", "2i", 0.3129, 0.0145, 0.9206], ["Os", "1a", 0, 0, 0], ["Br", "1b", 0, 0, 0.5], ["Br", "2i", 0.0043, 0.3265, 0.1725], ["Br", "2i", 0.0456, 0.3591, 0.6312], ["Br", "2i", 0.3258, 0.6704, 0.0129], ["Br", "2i", 0.3205, 0.9993, 0.1806], ["Br", "2i", 0.3746, -0.0047, 0.6551], ["Br", "2i", 0.3834, 0.3713, 0.7644]], "relaxed_in": "r²SCAN+rVV10", "starting_structure": "a guess, made by putting other elements into another crystal's structure, and relaxing or resizing it with learned potentials"}, "values": {"sites": {"Cs1": {"Vzz_1e21_V_per_m2": -3.72, "asymmetry": 0.64, "isotope": "133Cs", "quadrupole_coupling_size_MHz": 0.308, "highest_NQR_line_MHz": 0.063}, "Cs2": {"Vzz_1e21_V_per_m2": -3.21, "asymmetry": 0.47, "isotope": "133Cs", "quadrupole_coupling_size_MHz": 0.266, "highest_NQR_line_MHz": 0.056}, "La1": {"Vzz_1e21_V_per_m2": -8.3, "asymmetry": 0.66, "isotope": "139La", "quadrupole_coupling_size_MHz": 41.3, "highest_NQR_line_MHz": 8.45}, "La2": {"Vzz_1e21_V_per_m2": -9.17, "asymmetry": 0.27, "isotope": "139La", "quadrupole_coupling_size_MHz": 45.7, "highest_NQR_line_MHz": 9.72}, "La3": {"Vzz_1e21_V_per_m2": -3.42, "asymmetry": 0.69, "isotope": "139La", "quadrupole_coupling_size_MHz": 17.0, "highest_NQR_line_MHz": 3.46}, "Br1": {"Vzz_1e21_V_per_m2": 5.12, "asymmetry": 0.14, "isotope": "79Br", "quadrupole_coupling_size_MHz": 38.2, "highest_NQR_line_MHz": 19.2}, "Br2": {"Vzz_1e21_V_per_m2": -5.12, "asymmetry": 0.33, "isotope": "79Br", "quadrupole_coupling_size_MHz": 38.2, "highest_NQR_line_MHz": 19.4}, "Br3": {"Vzz_1e21_V_per_m2": 3.72, "asymmetry": 0.67, "isotope": "79Br", "quadrupole_coupling_size_MHz": 27.8, "highest_NQR_line_MHz": 14.9}, "Br4": {"Vzz_1e21_V_per_m2": -3.38, "asymmetry": 0.42, "isotope": "79Br", "quadrupole_coupling_size_MHz": 25.2, "highest_NQR_line_MHz": 13.0}, "Br5": {"Vzz_1e21_V_per_m2": -4.44, "asymmetry": 0.72, "isotope": "79Br", "quadrupole_coupling_size_MHz": 33.2, "highest_NQR_line_MHz": 18.0}, "Br6": {"Vzz_1e21_V_per_m2": -2.7, "asymmetry": 0.83, "isotope": "79Br", "quadrupole_coupling_size_MHz": 20.2, "highest_NQR_line_MHz": 11.2}, "Br7": {"Vzz_1e21_V_per_m2": -5.94, "asymmetry": 0.55, "isotope": "79Br", "quadrupole_coupling_size_MHz": 44.4, "highest_NQR_line_MHz": 23.3}}}, "ground_state": {"method": "r²SCAN+rVV10", "program": "dft", "energy_above_hull_meV_per_atom": 0, "magnetic_order": "ferromagnetic", "kind_of_order_is_decided_in_this_method": false}, "notes_on_the_results": {"notes": ["By Löwdin's projections, Os's d orbitals hold 6.89 electrons, and dxy + dx²−y² − (dxz + dyz)/2 − dz² is −0.01, with z along the axis of Vzz. These counts move charge from anions to cations, so they compare only between sites with like neighbours, and to about 0.03 electron. A positive imbalance makes Vzz more positive, but uneven p orbitals, which aren't counted, often outweigh it.", "Where the asymmetry is near 1, Vzz's sign and axis say little.", "The remaining notes are on the crystal's structure and ground state.", "The magnetic order is undecided, since a rougher run with opposed spins, which are slight within the atomic spheres, ended near or below parallel spins and wasn't followed up.", "In r²SCAN+rVV10, a gap as narrow as this crystal's is often half the real one, or less."]}, "run_times": {"this_property": ["r²SCAN+rVV10 single point with electric field gradients, 2 runs (24 atoms, spin-polarised, 800 eV cutoff): 11 min (112 k-points) and 30 min (245 k-points) on 32 vCPUs (Intel Xeon).", "r²SCAN+rVV10 single point (24 atoms, 112 k-points, spin-polarised): 6.8 min on 16 vCPUs (Intel Xeon).", "Together these used 24 vCPU-hours."]}}